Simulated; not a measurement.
{"formula": "Ni3IrZn", "space_group": "P2_1/c", "property": "plasma frequency and Fermi velocity", "method": {"name": "r²SCAN", "program": "The DFT code and BoltzTraP2 26.3.1", "known_error": "In our tests on 28 metals, its plasma frequencies missed the measured ones by 13% in the median and were mostly too high, most of all in the magnets Fe and FeSn, at 1.7 and 2.6 times the measured."}, "notes": ["BoltzTraP2 interpolated the bands from 1806 irreducible k-points. The sums over the Fermi surface are at 300 K, without spin–orbit coupling. The plasma frequency is Drude's, unscreened. All electrons are taken to have one mean free path λ, which isn't calculated. Correlations that make electrons heavier are left out.", "These are the figures of the magnetic order that is given, and can change much with that order.", "The remaining notes are on the crystal's structure and ground state.", "r²SCAN can give a metal moments that are too large, or that the real one lacks, and can choose the wrong order."], "values": {"plasma_frequency_eV": 2.92, "rms_fermi_velocity_1e5_m_per_s": 2.25, "resistivity_times_mean_free_path_1e-16_ohm_m2": 15.0, "lowest_plasma_frequency_eV": 2.74, "highest_plasma_frequency_eV": 3.21, "resistivity_times_mean_free_path_along_best_axis_1e-16_ohm_m2": 14.0, "resistivity_times_mean_free_path_along_worst_axis_1e-16_ohm_m2": 17.1, "spin_polarisation_of_current_percent": 30}, "structure": {"cell": {"a": 5.698, "b": 7.228, "c": 8.066, "beta": 134.63}, "sites": [["Ni", "4e", 0.0093, 0.1256, 0.2544], ["Ni", "4e", 0.3988, 0.1236, 0.0459], ["Ni", "4e", 0.4008, 0.6241, 0.0499], ["Ir", "4e", 0.2003, 0.1244, 0.6549], ["Zn", "4e", 0.2027, 0.6248, 0.6566]], "relaxed_in": "r²SCAN", "starting_structure": "a calculated one from the Alexandria database"}, "ground_state": {"method": "r²SCAN", "program": "dft", "energy_above_hull_meV_per_atom": 22, "magnetic_order": "ferromagnetic"}, "notes_on_the_results": {"notes": ["The plasma frequency is 3.21 eV at 9° from the normal to the bc plane, 2.78 along b and 2.74 at 9° from c, with a root mean square of 2.92.", "The resistivity times λ is 14.0 × 10⁻¹⁶ Ω m² at 9° from the normal to the bc plane, 14.3 along b and 17.1 at 9° from c, with a harmonic mean of 15.0.", "The mean plasma frequency is 2.35 eV for the majority spin and 1.73 eV for the minority spin, which add in squares. In these sums the two spins have 0.26 and 0.50 states per eV and atom, with root-mean-square velocities of 3.09 and 1.65 × 10⁵ m/s. With one relaxation time, the current's spin polarisation is 30%, in favour of the majority spin."]}, "run_times": {"this_property": ["r²SCAN single point with band energies, 18 runs (20 atoms, 360 k-points, spin-polarised): from 73 s (bands at 160 k-points) to 3.0 min (bands at 258 k-points) on 16 vCPUs (Intel Xeon), summing to 36 min.", "BoltzTraP2, band interpolation and Boltzmann transport, 4 runs (20 atoms): from 5 s (27 bands, 102 irreducible k-points) to 19 s (28 bands, 1,806 irreducible k-points) on 4 vCPUs (AMD EPYC), summing to 37 s.", "Together these used 9.5 vCPU-hours."]}}